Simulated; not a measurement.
{"formula": "Gd2O2IBr", "space_group": "P4mm", "property": "magnetic ground state among collinear orders", "method": {"name": "r²SCAN+rVV10", "program": "dft", "known_error": "On compounds whose moments are Gd's in our tests, it told rightly whether a magnet has a net moment or is an antiferromagnet in 74 of 88, and gave a net moment to 14 of the 68 antiferromagnets. Its competing phases and elements may have used any of our builds. Put on one zero, their energies agreed within 0.13 meV per atom in nine of ten, but about one magnetic run in fifty ended in another state."}, "notes": ["The moments are spins alone, and a site's is that within a sphere whose radius is about 0.4 of its atom's shortest bond.", "A label such as Gd1 counts that element's sites, in the structure's order.", "The values with spin–orbit coupling rest on a further run, with no atom moved and the spins started along c. All the others leave it out.", "The gap in r²SCAN+rVV10 is typically 20 to 30% too narrow, by our tests.", "With spin–orbit coupling a gap in r²SCAN+rVV10 is usually too narrow, so it needn't be nearer the real one than the gap without."], "caution": "Some of these results are doubtful; see the notes after them.", "structure": {"cell": {"a": 3.922, "c": 8.688}, "sites": [["Gd", "1a", 0, 0, 0], ["Gd", "1b", 0.5, 0.5, 0.2627], ["O", "2c", 0.5, 0, 0.1321], ["I", "1a", 0, 0, 0.4798], ["Br", "1b", 0.5, 0.5, 0.817]], "relaxed_in": "r²SCAN+rVV10", "starting_structure": "a calculated one, made by putting other elements into a structure from the Materials Project or the Crystallography Open Database and relaxing it with the learned potential PET-OMat"}, "values": {"magnetic_order": "ferrimagnetic", "kind_of_order_is_decided_in_this_method": false, "net_moment_μB_per_formula_unit": 0.0, "site_moments_μB": {"Gd1": 6.85, "Gd2": -6.85}, "with_spin_orbit": {"sizes_of_spin_moments_μB": {"Gd": 6.82}}, "without_it_on_the_same_k_points": {"sizes_of_spin_moments_μB": {"Gd": 6.85}}, "list_of_orders": [{"order": "the ground state's order (spins opposed in all of the Gd1–Gd2 pairs at 3.59 Å, none of the Gd1–Gd1 pairs at 3.92 Å and all of the Gd1–Gd2 pairs at 6.98 Å)", "energy_meV_per_magnetic_atom": -4.9}, {"order": "spins opposed in all of the Gd1–Gd2 pairs at 3.59 Å, none of the Gd1–Gd1 pairs at 3.92 Å and none of the Gd1–Gd2 pairs at 6.98 Å", "energy_meV_per_magnetic_atom": -4.9}, {"order": "spins opposed in half of the Gd1–Gd2 pairs at 3.59 Å, all of the Gd1–Gd1 pairs at 3.92 Å and half of the Gd1–Gd2 pairs at 6.98 Å", "energy_meV_per_magnetic_atom": -4.3}, {"order": "parallel spins", "energy_meV_per_magnetic_atom": 0}]}, "ground_state": {"method": "r²SCAN+rVV10", "program": "dft", "energy_above_hull_meV_per_atom": 5}, "notes_on_the_results": {"notes": ["By their coarse meshes of k-points, the list's energies can be several meV off.", "The magnetic order is undecided, since the lowest states are too close to rank with confidence. One of them has a net moment of 7.0 μB per formula unit, and the values are for another. Its opposed Gd moments are equal, as in an antiferromagnet, and it counts as ferrimagnetic only because no symmetry relates their sites. Spins are opposed in all of the Gd1–Gd2 pairs at 3.59 Å and in none of the Gd1–Gd1 pairs at 3.92 Å.", "This is the lowest state found from 13 collinear starts. The list's distances and energies, per Gd, are from rougher runs with fewer k-points, on the structure relaxed from parallel spins. With the two compared states relaxed and with the full k-points, this state lies 4.9 meV per Gd below parallel spins. The list leaves out further states, from −3.5 up."]}}